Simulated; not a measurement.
{"formula": "BaV2F6", "space_group": "P-31m", "property": "magnetic ground state among collinear orders", "method": {"name": "r²SCAN+U (U = 1 eV on V)", "program": "dft", "known_error": "On oxides and halides with a U in our tests, it told rightly whether a magnet has a net moment or is an antiferromagnet in 158 of 184, missed measured ordered moments by 0.3 μB on average, and gave an order to 10 of 11 that really have none. Its competing phases and elements may have used one too. Put on one zero, their energies agreed within 0.13 meV per atom in nine of ten, but about one magnetic run in fifty ended in another state."}, "notes": ["The moments are spins alone, and a site's is that within a sphere whose radius is about 0.4 of its atom's shortest bond.", "In our tests on five chlorides and bromides, the gap in r²SCAN with a U was up to 1.5 eV too narrow. We have tested no fluoride, whose gap may be several eV too narrow."], "caution": "Some of these results are doubtful; see the notes after them.", "structure": {"cell": {"a": 5.463, "c": 5.656}, "sites": [["Ba", "1a", 0, 0, 0], ["V", "2d", "1/3", "2/3", 0.5], ["F", "6k", 0.3648, 0, 0.2957]], "relaxed_in": "r²SCAN+U (U = 1 eV on V)", "starting_structure": "a calculated one from the Alexandria database"}, "values": {"magnetic_order": "antiferromagnetic", "kind_of_order_is_decided_in_this_method": true, "net_moment_μB_per_formula_unit": 0.0, "site_moments_μB": {"V": [2.28, -2.28]}, "list_of_orders": [{"order": "the ground state's order (spins opposed in all of the V–V pairs at 3.19 Å and none at 5.53 Å)", "energy_meV_per_magnetic_atom": -11.1}, {"order": "spins opposed in all of the V–V pairs at 3.19 Å and 1/4 at 5.53 Å", "energy_meV_per_magnetic_atom": -11.1}, {"order": "spins opposed in 2/3 of the V–V pairs at 3.19 Å and half at 5.53 Å", "energy_meV_per_magnetic_atom": -7.5}, {"order": "spins opposed in 2/3 of the V–V pairs at 3.19 Å and 3/4 at 5.53 Å", "energy_meV_per_magnetic_atom": -7.5}, {"order": "parallel spins", "energy_meV_per_magnetic_atom": 0}]}, "ground_state": {"method": "r²SCAN+U", "program": "dft", "energy_above_hull_meV_per_atom": 27}, "notes_on_the_results": {"notes": ["By their coarse meshes of k-points, the list's energies can be several meV off.", "Spins are opposed in all of the V–V pairs at 3.15 Å. The spins form alternating (100) layers, 1.6 to 3.2 Å apart.", "This is the lowest state found from nine collinear starts. The list's distances and energies, per V, are from rougher runs with fewer k-points, on the structure relaxed from parallel spins. With the two compared states relaxed and with the full k-points, this state lies 15.9 meV per V below parallel spins. The list leaves out further states, from −3.8 up."]}}